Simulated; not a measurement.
{"material": "amorphous Ca₂Y₂O₅ on 4H-SiC", "family": "amorphous insulators on GaN and silicon carbide", "design": {"channel": "4H-SiC", "host": "Y", "guest": "Ca", "share": 0.5, "nitrogen": 0}, "what": "one periodic stack of amorphous Ca₂Y₂O₅ and 4H-SiC(0001), with two interfaces", "formula": "Ca22Y22C120H24O67Si120", "method": "Quenched from the melt with the learned potential PET-MAD, and partly relaxed in r²SCAN with the channel's inner planes held. The barriers use this stack's line-up, HSE06 edges for the channel, and dielectric-dependent PBE0 edges for the vibrating glass. The channel is two mirrored halves, whose backs are capped with hydrogen and face each other across a gap.", "check_against_measurements": {"summary": "Barriers for holes were compared with 18 photoemission values from three groups, mostly of simple oxides on GaN. A change of insulator within one group's values was 0.63 eV off, against 1.03 eV for predicting no change, but among the metal oxides alone it was hardly better than predicting no change. Barriers for electrons failed the same check (1.6 eV off, no better than no change), and oxynitrides, the interface's own dipole and the other properties are unchecked.", "properties": {"barrier for holes": {"bar": "missed, with an error in a change of 0.63 eV, where 0.5 was allowed and predicting no change gives 1.03", "least_change_taken_as_resolved": "0.65 eV"}}, "failed": {"barrier for electrons": "an error in a change of 1.63 eV, against a bar of 0.50 and 1.60 for predicting no change"}}, "known_limit": "Against 12 measured cases on GaN and SiC, ten of this method's conduction edges were within about 0.8 eV, as often high as low. MgO's was about 3 eV too low, and that of an oxide of Al and Ti 1.5 eV too high. So a change in the barrier for electrons between insulators was no better than predicting none.", "caveats": ["By our own rule, a cell is partly crystallised if its cations' strongest Bragg peak is over half a perfect crystal's. Glassy ones have 0.15 to 0.4 of it, and some lie between.", "The hybrid's gaps of these glasses can miss those of real films by about 2 eV either way. Silica's is 9.9 eV against a measured 8.9 (Afanas'ev and Stesmans, 2000), and MgO's barriers on GaN are 2.3 eV for holes and 0.1 for electrons, against a measured 1.2 and 2.8 (Supardan and colleagues, 2019)."], "quench_ps": 13.8, "partly_crystallised": false, "strongest_bragg_peak_of_the_cations": 0.382, "barriers_ev": {"electrons": 0.314, "holes": 1.878}, "r2scan_gap_at_one_k_point_ev": 0.32, "largest_force_left_ev_angstrom": 0.092, "structure_from_learned_potential": {"lattice_angstrom": [[9.228, 5.328, 0.0], [-9.228, 5.328, 0.0], [0.0, 0.0, 50.407]], "sites_fractional": [["Si", 0.0052, 0.502, 0.5444], ["Si", 0.1697, 0.8407, 0.543], ["Si", 0.9944, 0.0001, 0.5448], ["Si", 0.1781, 0.3351, 0.543], ["Si", 0.3322, 0.6707, 0.5448], ["Si", 0.3345, 0.1655, 0.546], ["Si", 0.5041, 0.5103, 0.5442], ["Si", 0.6679, 0.844, 0.5429], ["Si", 0.5012, 0.0023, 0.5437], ["Si", 0.6628, 0.3335, 0.5454], ["Si", 0.8374, 0.668, 0.5324], ["Si", 0.8392, 0.1751, 0.5453], ["C", 0.1666, 0.6704, 0.5315], ["C", 0.3362, 0.0041, 0.5308], ["C", 0.1661, 0.1618, 0.5319], ["C", 0.3385, 0.5078, 0.531], ["C", 0.4987, 0.8342, 0.531], ["C", 0.4992, 0.3379, 0.5326], ["C", 0.6714, 0.6741, 0.5306], ["C", 0.8347, 0.0071, 0.5311], ["C", 0.6702, 0.1718, 0.5321], ["C", 0.8343, 0.4977, 0.5317], ["C", 0.0018, 0.8383, 0.5302], ["C", 0.007, 0.3374, 0.5317], ["Si", 0.1674, 0.6671, 0.494], ["Si", 0.3343, 0.0012, 0.4938], ["Si", 0.1665, 0.1654, 0.4943], ["Si", 0.334, 0.5014, 0.4938], ["Si", 0.4993, 0.8334, 0.4938], ["Si", 0.4987, 0.3331, 0.4946], ["Si", 0.666, 0.6679, 0.4926], ["Si", 0.8338, 0.0023, 0.4939], ["Si", 0.667, 0.1673, 0.4944], ["Si", 0.8333, 0.4978, 0.493], ["Si", 0.0015, 0.8358, 0.4925], ["Si", 0.0014, 0.3338, 0.4942], ["C", 0.1667, 0.5, 0.4813], ["C", 0.3333, 0.8333, 0.4813], ["C", 0.1667, 1.0, 0.4813], ["C", 0.3333, 0.3333, 0.4813], ["C", 0.5, 0.6667, 0.4813], ["C", 0.5, 0.1667, 0.4813], ["C", 0.6667, 0.5, 0.4813], ["C", 0.8333, 0.8333, 0.4813], ["C", 0.6667, 1.0, 0.4813], ["C", 0.8333, 0.3333, 0.4813], ["C", 0.0, 0.6667, 0.4813], ["C", 0.0, 0.1667, 0.4813], ["Si", 0.1667, 0.5, 0.4438], ["Si", 0.3333, 0.8333, 0.4438], ["Si", 0.1667, 1.0, 0.4438], ["Si", 0.3333, 0.3333, 0.4438], ["Si", 0.5, 0.6667, 0.4438], ["Si", 0.5, 0.1667, 0.4438], ["Si", 0.6667, 0.5, 0.4438], ["Si", 0.8333, 0.8333, 0.4438], ["Si", 0.6667, 1.0, 0.4438], ["Si", 0.8333, 0.3333, 0.4438], ["Si", 0.0, 0.6667, 0.4438], ["Si", 0.0, 0.1667, 0.4438], ["C", 0.1667, 0.6667, 0.4312], ["C", 0.3333, 0.0, 0.4312], ["C", 0.1667, 0.1667, 0.4312], ["C", 0.3333, 0.5, 0.4312], ["C", 0.5, 0.8333, 0.4312], ["C", 0.5, 0.3333, 0.4312], ["C", 0.6667, 0.6667, 0.4312], ["C", 0.8333, 0.0, 0.4312], ["C", 0.6667, 0.1667, 0.4312], ["C", 0.8333, 0.5, 0.4312], ["C", 0.0, 0.8333, 0.4312], ["C", 0.0, 0.3333, 0.4312], ["Si", 0.1667, 0.6667, 0.3938], ["Si", 0.3333, 0.0, 0.3938], ["Si", 0.1667, 0.1667, 0.3938], ["Si", 0.3333, 0.5, 0.3938], ["Si", 0.5, 0.8333, 0.3938], ["Si", 0.5, 0.3333, 0.3938], ["Si", 0.6667, 0.6667, 0.3938], ["Si", 0.8333, 0.0, 0.3938], ["Si", 0.6667, 0.1667, 0.3938], ["Si", 0.8333, 0.5, 0.3938], ["Si", 0.0, 0.8333, 0.3938], ["Si", 0.0, 0.3333, 0.3938], ["C", 1.0, 0.5, 0.3814], ["C", 0.1667, 0.8333, 0.3814], ["C", 0.0, 0.0, 0.3814], ["C", 0.1667, 0.3333, 0.3814], ["C", 0.3333, 0.6667, 0.3814], ["C", 0.3333, 0.1667, 0.3814], ["C", 0.5, 0.5, 0.3814], ["C", 0.6667, 0.8333, 0.3814], ["C", 0.5, 1.0, 0.3814], ["C", 0.6667, 0.3333, 0.3814], ["C", 0.8333, 0.6667, 0.3814], ["C", 0.8333, 0.1667, 0.3814], ["Si", 1.0, 0.5, 0.3439], ["Si", 0.1667, 0.8333, 0.3439], ["Si", 0.0, 0.0, 0.3439], ["Si", 0.1667, 0.3333, 0.3439], ["Si", 0.3333, 0.6667, 0.3439], ["Si", 0.3333, 0.1667, 0.3439], ["Si", 0.5, 0.5, 0.3439], ["Si", 0.6667, 0.8333, 0.3439], ["Si", 0.5, 1.0, 0.3439], ["Si", 0.6667, 0.3333, 0.3439], ["Si", 0.8333, 0.6667, 0.3439], ["Si", 0.8333, 0.1667, 0.3439], ["C", 0.1667, 0.6667, 0.3313], ["C", 0.3333, 0.0, 0.3313], ["C", 0.1667, 0.1667, 0.3313], ["C", 0.3333, 0.5, 0.3313], ["C", 0.5, 0.8333, 0.3313], ["C", 0.5, 0.3333, 0.3313], ["C", 0.6667, 0.6667, 0.3313], ["C", 0.8333, 0.0, 0.3313], ["C", 0.6667, 0.1667, 0.3313], ["C", 0.8333, 0.5, 0.3313], ["C", 0.0, 0.8333, 0.3313], ["C", 0.0, 0.3333, 0.3313], ["H", 0.1667, 0.6667, 0.3101], ["H", 0.3333, 0.0, 0.3101], ["H", 0.1667, 0.1667, 0.3101], ["H", 0.3333, 0.5, 0.3101], ["H", 0.5, 0.8333, 0.3101], ["H", 0.5, 0.3333, 0.3101], ["H", 0.6667, 0.6667, 0.3101], ["H", 0.8333, 0.0, 0.3101], ["H", 0.6667, 0.1667, 0.3101], ["H", 0.8333, 0.5, 0.3101], ["H", 0.0, 0.8333, 0.3101], ["H", 0.0, 0.3333, 0.3101], ["Si", 0.0007, 0.5037, 0.9989], ["Si", 0.1708, 0.8365, 0.9997], ["Si", 0.9977, 0.9994, 0.0082], ["Si", 0.1663, 0.3378, 0.0003], ["Si", 0.3341, 0.6695, 0.9993], ["Si", 0.3277, 0.1639, 0.9982], ["Si", 0.4961, 0.4989, 0.9986], ["Si", 0.6641, 0.8356, 0.9978], ["Si", 0.5032, 0.008, 0.9977], ["Si", 0.667, 0.3352, 0.9966], ["Si", 0.8273, 0.6688, 0.9987], ["Si", 0.8373, 0.1699, 0.9979], ["C", 0.1666, 0.6683, 0.0124], ["C", 0.3337, 0.0031, 0.0121], ["C", 0.1651, 0.1685, 0.0128], ["C", 0.3331, 0.5019, 0.0125], ["C", 0.5002, 0.8379, 0.0115], ["C", 0.4978, 0.3315, 0.0107], ["C", 0.663, 0.6676, 0.0117], ["C", 0.8313, 0.0012, 0.0124], ["C", 0.6713, 0.1717, 0.011], ["C", 0.8319, 0.5031, 0.011], ["C", 0.9991, 0.832, 0.0123], ["C", 0.9997, 0.3367, 0.0121], ["Si", 0.1671, 0.6668, 0.0497], ["Si", 0.3344, 0.0008, 0.0494], ["Si", 0.1676, 0.1679, 0.0507], ["Si", 0.3337, 0.5009, 0.0497], ["Si", 0.4998, 0.8341, 0.0491], ["Si", 0.5002, 0.3327, 0.0488], ["Si", 0.6652, 0.6662, 0.0493], ["Si", 0.8317, 0.0003, 0.0504], ["Si", 0.6676, 0.1682, 0.0488], ["Si", 0.8322, 0.4998, 0.049], ["Si", 0.9997, 0.8318, 0.0506], ["Si", 0.9996, 0.3345, 0.0496], ["C", 0.1667, 0.5, 0.0623], ["C", 0.3333, 0.8333, 0.0623], ["C", 0.1667, 1.0, 0.0623], ["C", 0.3333, 0.3333, 0.0623], ["C", 0.5, 0.6667, 0.0623], ["C", 0.5, 0.1667, 0.0623], ["C", 0.6667, 0.5, 0.0623], ["C", 0.8333, 0.8333, 0.0623], ["C", 0.6667, 1.0, 0.0623], ["C", 0.8333, 0.3333, 0.0623], ["C", 0.0, 0.6667, 0.0623], ["C", 0.0, 0.1667, 0.0623], ["Si", 0.1667, 0.5, 0.0999], ["Si", 0.3333, 0.8333, 0.0999], ["Si", 0.1667, 1.0, 0.0999], ["Si", 0.3333, 0.3333, 0.0999], ["Si", 0.5, 0.6667, 0.0999], ["Si", 0.5, 0.1667, 0.0999], ["Si", 0.6667, 0.5, 0.0999], ["Si", 0.8333, 0.8333, 0.0999], ["Si", 0.6667, 1.0, 0.0999], ["Si", 0.8333, 0.3333, 0.0999], ["Si", 0.0, 0.6667, 0.0999], ["Si", 0.0, 0.1667, 0.0999], ["C", 0.1667, 0.6667, 0.1124], ["C", 0.3333, 0.0, 0.1124], ["C", 0.1667, 0.1667, 0.1124], ["C", 0.3333, 0.5, 0.1124], ["C", 0.5, 0.8333, 0.1124], ["C", 0.5, 0.3333, 0.1124], ["C", 0.6667, 0.6667, 0.1124], ["C", 0.8333, 0.0, 0.1124], ["C", 0.6667, 0.1667, 0.1124], ["C", 0.8333, 0.5, 0.1124], ["C", 0.0, 0.8333, 0.1124], ["C", 0.0, 0.3333, 0.1124], ["Si", 0.1667, 0.6667, 0.1499], ["Si", 0.3333, 0.0, 0.1499], ["Si", 0.1667, 0.1667, 0.1499], ["Si", 0.3333, 0.5, 0.1499], ["Si", 0.5, 0.8333, 0.1499], ["Si", 0.5, 0.3333, 0.1499], ["Si", 0.6667, 0.6667, 0.1499], ["Si", 0.8333, 0.0, 0.1499], ["Si", 0.6667, 0.1667, 0.1499], ["Si", 0.8333, 0.5, 0.1499], ["Si", 0.0, 0.8333, 0.1499], ["Si", 0.0, 0.3333, 0.1499], ["C", 1.0, 0.5, 0.1622], ["C", 0.1667, 0.8333, 0.1622], ["C", 0.0, 0.0, 0.1622], ["C", 0.1667, 0.3333, 0.1622], ["C", 0.3333, 0.6667, 0.1622], ["C", 0.3333, 0.1667, 0.1622], ["C", 0.5, 0.5, 0.1622], ["C", 0.6667, 0.8333, 0.1622], ["C", 0.5, 1.0, 0.1622], ["C", 0.6667, 0.3333, 0.1622], ["C", 0.8333, 0.6667, 0.1622], ["C", 0.8333, 0.1667, 0.1622], ["Si", 1.0, 0.5, 0.1998], ["Si", 0.1667, 0.8333, 0.1998], ["Si", 0.0, 0.0, 0.1998], ["Si", 0.1667, 0.3333, 0.1998], ["Si", 0.3333, 0.6667, 0.1998], ["Si", 0.3333, 0.1667, 0.1998], ["Si", 0.5, 0.5, 0.1998], ["Si", 0.6667, 0.8333, 0.1998], ["Si", 0.5, 1.0, 0.1998], ["Si", 0.6667, 0.3333, 0.1998], ["Si", 0.8333, 0.6667, 0.1998], ["Si", 0.8333, 0.1667, 0.1998], ["C", 0.1667, 0.6667, 0.2123], ["C", 0.3333, 0.0, 0.2123], ["C", 0.1667, 0.1667, 0.2123], ["C", 0.3333, 0.5, 0.2123], ["C", 0.5, 0.8333, 0.2123], ["C", 0.5, 0.3333, 0.2123], ["C", 0.6667, 0.6667, 0.2123], ["C", 0.8333, 0.0, 0.2123], ["C", 0.6667, 0.1667, 0.2123], ["C", 0.8333, 0.5, 0.2123], ["C", 0.0, 0.8333, 0.2123], ["C", 0.0, 0.3333, 0.2123], ["H", 0.1667, 0.6667, 0.2335], ["H", 0.3333, 0.0, 0.2335], ["H", 0.1667, 0.1667, 0.2335], ["H", 0.3333, 0.5, 0.2335], ["H", 0.5, 0.8333, 0.2335], ["H", 0.5, 0.3333, 0.2335], ["H", 0.6667, 0.6667, 0.2335], ["H", 0.8333, 0.0, 0.2335], ["H", 0.6667, 0.1667, 0.2335], ["H", 0.8333, 0.5, 0.2335], ["H", 0.0, 0.8333, 0.2335], ["H", 0.0, 0.3333, 0.2335], ["Y", 0.1599, 0.9117, 0.83], ["Ca", 0.2349, 0.2924, 0.6572], ["O", 0.7004, 0.2327, 0.6376], ["O", 0.875, 0.1062, 0.8602], ["O", 0.6759, 0.8477, 0.9663], ["O", 0.3514, 0.9856, 0.8551], ["O", 0.7193, 0.7327, 0.8954], ["O", 0.3202, 0.672, 0.5775], ["Y", 0.9743, 0.6682, 0.7123], ["Y", 0.812, 0.6203, 0.8786], ["O", 0.4878, 0.1005, 0.6779], ["Ca", 0.2459, 0.2531, 0.8024], ["O", 0.1284, 0.9873, 0.7896], ["Y", 0.5011, 0.7169, 0.6073], ["O", 0.0794, 0.3769, 0.9144], ["O", 0.3269, 0.509, 0.6256], ["Ca", 0.5745, 0.5492, 0.8149], ["O", 0.459, 0.3013, 0.8141], ["O", 0.3412, 0.5133, 0.8009], ["Y", 0.4492, 0.2443, 0.8547], ["O", 0.4878, 0.494, 0.9662], ["Y", 0.2882, 0.4923, 0.9384], ["Ca", 0.4778, 0.5914, 0.8816], ["Y", 0.4701, 0.2856, 0.9384], ["O", 0.1601, 0.7974, 0.9121], ["O", 0.2828, 0.8913, 0.6292], ["O", 0.5025, 0.0244, 0.9662], ["Ca", 0.2299, 0.5017, 0.7631], ["O", 0.1561, 0.8537, 0.5744], ["O", 0.1589, 0.7601, 0.6862], ["Ca", 0.86, 0.3268, 0.9377], ["O", 0.8301, 0.685, 0.9663], ["O", 0.2149, 0.1562, 0.852], ["O", 0.089, 0.0954, 0.9082], ["O", 0.6047, 0.487, 0.8578], ["O", 0.654, 0.4758, 0.6301], ["O", 0.0403, 0.1777, 0.6237], ["O", 0.1667, 0.3304, 0.9683], ["Y", 0.0776, 0.2389, 0.8772], ["Y", 0.6093, 0.9983, 0.6666], ["Ca", 0.1318, 0.5821, 0.8925], ["O", 0.9673, 0.9719, 0.5769], ["O", 0.8849, 0.5225, 0.9086], ["Y", 0.4833, 0.0781, 0.6121], ["O", 0.1854, 0.1259, 0.6953], ["Ca", 0.2328, 0.6181, 0.6619], ["O", 0.8204, 0.4971, 0.6803], ["O", 0.33, 0.6655, 0.9671], ["O", 0.4525, 0.4261, 0.683], ["O", 0.3756, 0.7038, 0.9074], ["Ca", 0.2509, 0.3548, 0.714], ["Y", 0.1942, 0.9902, 0.8917], ["O", 0.8557, 0.186, 0.5776], ["Y", 0.1105, 0.3819, 0.6046], ["Ca", 0.355, 0.8496, 0.9413], ["O", 0.3138, 0.9419, 0.7412], ["Ca", 0.2099, 0.0719, 0.7424], ["O", 0.5869, 0.9414, 0.624], ["Y", 0.8189, 0.0212, 0.608], ["O", 0.2158, 0.3376, 0.5739], ["O", 0.5163, 0.7683, 0.8495], ["Ca", 0.9017, 0.9026, 0.7769], ["O", 0.9974, 0.8158, 0.8605], ["O", 0.5008, 0.998, 0.5752], ["Ca", 0.7844, 0.7123, 0.5868], ["O", 0.7714, 0.7719, 0.8081], ["Y", 0.5405, 0.6426, 0.6975], ["O", 0.6706, 0.8463, 0.575], ["Y", 0.307, 0.6404, 0.8296], ["O", 0.4633, 0.7742, 0.6792], ["O", 0.388, 0.5967, 0.7291], ["O", 0.8583, 0.1671, 0.9661], ["Y", 0.1444, 0.7076, 0.604], ["O", 0.5335, 0.5511, 0.5758], ["Ca", 0.6496, 0.6809, 0.9395], ["O", 1.0, 0.5081, 0.9662], ["O", 0.0953, 0.6192, 0.7403], ["O", 0.427, 0.15, 0.9021], ["O", 0.435, 0.4441, 0.9162], ["O", 0.0241, 0.919, 0.6552], ["Y", 0.9941, 0.6774, 0.9425], ["O", 0.6686, 0.3399, 0.9638], ["Ca", 0.1626, 0.8005, 0.7708], ["Y", 0.2513, 0.9835, 0.6697], ["O", 0.2035, 0.4814, 0.8599], ["O", 0.2999, 0.1572, 0.9662], ["O", 0.3605, 0.1879, 0.6361], ["O", 0.73, 0.7863, 0.6229], ["O", 0.9772, 0.8664, 0.732], ["Ca", 0.1438, 0.027, 0.609], ["O", 0.3415, 0.1598, 0.5784], ["O", 0.1413, 0.406, 0.6809], ["O", 0.0042, 0.4989, 0.5769], ["O", 0.7701, 0.7519, 0.688], ["O", 0.1894, 0.2745, 0.7558], ["Ca", 0.4866, 0.9126, 0.8775], ["O", 0.6629, 0.3428, 0.5776], ["O", 0.1923, 0.7422, 0.8116], ["O", 0.1669, 0.8338, 0.9677], ["O", 0.0362, 0.4979, 0.6312], ["Ca", 0.3246, 0.7762, 0.719], ["Y", 0.946, 0.9786, 0.6923], ["Ca", 0.915, 0.3338, 0.6699], ["O", 0.9297, 0.6724, 0.6117], ["Ca", 0.0337, 0.1193, 0.9485], ["O", 0.8287, 0.0899, 0.68], ["Y", 0.5831, 0.3333, 0.6661], ["Ca", 0.7828, 0.8792, 0.8509], ["Y", 0.8125, 0.4245, 0.6114], ["Y", 0.8319, 0.6946, 0.6498], ["Ca", 0.4385, 0.3689, 0.6043]]}, "structure_after_r2scan": {"lattice_angstrom": [[9.228, 5.328, 0.0], [-9.228, 5.328, 0.0], [0.0, 0.0, 50.407]], "sites_fractional": [["Si", 0.0038, 0.4957, 0.5442], ["Si", 0.1676, 0.8357, 0.544], ["Si", 0.9925, 0.997, 0.5446], ["Si", 0.1749, 0.3317, 0.5425], ["Si", 0.331, 0.6659, 0.5452], ["Si", 0.3302, 0.1623, 0.5452], ["Si", 0.5022, 0.503, 0.5444], ["Si", 0.6656, 0.8392, 0.5437], ["Si", 0.5003, 0.0004, 0.5459], ["Si", 0.6611, 0.3311, 0.5453], ["Si", 0.8361, 0.6643, 0.5326], ["Si", 0.8381, 0.1711, 0.5456], ["C", 0.1655, 0.6667, 0.532], ["C", 0.3346, 0.9996, 0.5317], ["C", 0.1634, 0.1592, 0.5312], ["C", 0.3379, 0.5044, 0.5311], ["C", 0.4975, 0.8326, 0.532], ["C", 0.4975, 0.3334, 0.5322], ["C", 0.6694, 0.6698, 0.531], ["C", 0.8317, 0.0027, 0.5315], ["C", 0.6684, 0.1684, 0.5328], ["C", 0.8336, 0.4951, 0.5317], ["C", 0.001, 0.8348, 0.5305], ["C", 0.0044, 0.3325, 0.5313], ["Si", 0.1675, 0.6666, 0.4942], ["Si", 0.3342, 0.9999, 0.4944], ["Si", 0.1657, 0.1648, 0.494], ["Si", 0.3342, 0.5009, 0.4939], ["Si", 0.4992, 0.8337, 0.4944], ["Si", 0.4982, 0.3322, 0.4944], ["Si", 0.6656, 0.6674, 0.4927], ["Si", 0.8331, 0.0017, 0.4941], ["Si", 0.6663, 0.1663, 0.4948], ["Si", 0.8332, 0.4973, 0.4928], ["Si", 0.0017, 0.8355, 0.4926], ["Si", 0.001, 0.3328, 0.494], ["C", 0.1667, 0.5, 0.4813], ["C", 0.3333, 0.8333, 0.4813], ["C", 0.1667, 1.0, 0.4813], ["C", 0.3333, 0.3333, 0.4813], ["C", 0.5, 0.6667, 0.4813], ["C", 0.5, 0.1667, 0.4813], ["C", 0.6667, 0.5, 0.4813], ["C", 0.8333, 0.8333, 0.4813], ["C", 0.6667, 1.0, 0.4813], ["C", 0.8333, 0.3333, 0.4813], ["C", 0.0, 0.6667, 0.4813], ["C", 0.0, 0.1667, 0.4813], ["Si", 0.1667, 0.5, 0.4438], ["Si", 0.3333, 0.8333, 0.4438], ["Si", 0.1667, 1.0, 0.4438], ["Si", 0.3333, 0.3333, 0.4438], ["Si", 0.5, 0.6667, 0.4438], ["Si", 0.5, 0.1667, 0.4438], ["Si", 0.6667, 0.5, 0.4438], ["Si", 0.8333, 0.8333, 0.4438], ["Si", 0.6667, 1.0, 0.4438], ["Si", 0.8333, 0.3333, 0.4438], ["Si", 0.0, 0.6667, 0.4438], ["Si", 0.0, 0.1667, 0.4438], ["C", 0.1667, 0.6667, 0.4312], ["C", 0.3333, 0.0, 0.4312], ["C", 0.1667, 0.1667, 0.4312], ["C", 0.3333, 0.5, 0.4312], ["C", 0.5, 0.8333, 0.4312], ["C", 0.5, 0.3333, 0.4312], ["C", 0.6667, 0.6667, 0.4312], ["C", 0.8333, 0.0, 0.4312], ["C", 0.6667, 0.1667, 0.4312], ["C", 0.8333, 0.5, 0.4312], ["C", 0.0, 0.8333, 0.4312], ["C", 0.0, 0.3333, 0.4312], ["Si", 0.1667, 0.6667, 0.3938], ["Si", 0.3333, 0.0, 0.3938], ["Si", 0.1667, 0.1667, 0.3938], ["Si", 0.3333, 0.5, 0.3938], ["Si", 0.5, 0.8333, 0.3938], ["Si", 0.5, 0.3333, 0.3938], ["Si", 0.6667, 0.6667, 0.3938], ["Si", 0.8333, 0.0, 0.3938], ["Si", 0.6667, 0.1667, 0.3938], ["Si", 0.8333, 0.5, 0.3938], ["Si", 0.0, 0.8333, 0.3938], ["Si", 0.0, 0.3333, 0.3938], ["C", 1.0, 0.5, 0.3814], ["C", 0.1667, 0.8333, 0.3814], ["C", 0.0, 0.0, 0.3814], ["C", 0.1667, 0.3333, 0.3814], ["C", 0.3333, 0.6667, 0.3814], ["C", 0.3333, 0.1667, 0.3814], ["C", 0.5, 0.5, 0.3814], ["C", 0.6667, 0.8333, 0.3814], ["C", 0.5, 1.0, 0.3814], ["C", 0.6667, 0.3333, 0.3814], ["C", 0.8333, 0.6667, 0.3814], ["C", 0.8333, 0.1667, 0.3814], ["Si", 1.0, 0.5, 0.3439], ["Si", 0.1667, 0.8333, 0.3439], ["Si", 0.0, 0.0, 0.3439], ["Si", 0.1667, 0.3333, 0.3439], ["Si", 0.3333, 0.6667, 0.3439], ["Si", 0.3333, 0.1667, 0.3439], ["Si", 0.5, 0.5, 0.3439], ["Si", 0.6667, 0.8333, 0.3439], ["Si", 0.5, 1.0, 0.3439], ["Si", 0.6667, 0.3333, 0.3439], ["Si", 0.8333, 0.6667, 0.3439], ["Si", 0.8333, 0.1667, 0.3439], ["C", 0.1667, 0.6667, 0.3313], ["C", 0.3333, 0.0, 0.3313], ["C", 0.1667, 0.1667, 0.3313], ["C", 0.3333, 0.5, 0.3313], ["C", 0.5, 0.8333, 0.3313], ["C", 0.5, 0.3333, 0.3313], ["C", 0.6667, 0.6667, 0.3313], ["C", 0.8333, 0.0, 0.3313], ["C", 0.6667, 0.1667, 0.3313], ["C", 0.8333, 0.5, 0.3313], ["C", 0.0, 0.8333, 0.3313], ["C", 0.0, 0.3333, 0.3313], ["H", 0.1667, 0.6667, 0.3101], ["H", 0.3333, 0.0, 0.3101], ["H", 0.1667, 0.1667, 0.3101], ["H", 0.3333, 0.5, 0.3101], ["H", 0.5, 0.8333, 0.3101], ["H", 0.5, 0.3333, 0.3101], ["H", 0.6667, 0.6667, 0.3101], ["H", 0.8333, 0.0, 0.3101], ["H", 0.6667, 0.1667, 0.3101], ["H", 0.8333, 0.5, 0.3101], ["H", 0.0, 0.8333, 0.3101], ["H", 0.0, 0.3333, 0.3101], ["Si", 1.0, 0.5001, 0.9997], ["Si", 0.1715, 0.8338, 0.9999], ["Si", 0.9979, 0.9979, 0.0085], ["Si", 0.1649, 0.3345, 0.0014], ["Si", 0.3319, 0.6638, 0.9998], ["Si", 0.3269, 0.1624, 0.9992], ["Si", 0.4974, 0.4984, 0.9993], ["Si", 0.6632, 0.8324, 0.9978], ["Si", 0.5011, 0.0067, 0.9978], ["Si", 0.6671, 0.3332, 0.9974], ["Si", 0.8293, 0.6671, 0.9991], ["Si", 0.8364, 0.1661, 0.9988], ["C", 0.1661, 0.6656, 0.0126], ["C", 0.3331, 0.0011, 0.0124], ["C", 0.1646, 0.1663, 0.0135], ["C", 0.3332, 0.4991, 0.0131], ["C", 0.4989, 0.8357, 0.0111], ["C", 0.4981, 0.3305, 0.011], ["C", 0.6646, 0.6667, 0.0118], ["C", 0.8303, 0.9976, 0.0126], ["C", 0.6699, 0.1687, 0.0112], ["C", 0.8319, 0.501, 0.0113], ["C", 0.0004, 0.8312, 0.0122], ["C", 0.9985, 0.3338, 0.0127], ["Si", 0.1671, 0.6664, 0.0497], ["Si", 0.3342, 0.0002, 0.0495], ["Si", 0.1672, 0.1672, 0.051], ["Si", 0.3335, 0.5005, 0.0499], ["Si", 0.4995, 0.8337, 0.0489], ["Si", 0.5002, 0.3324, 0.049], ["Si", 0.6655, 0.666, 0.0493], ["Si", 0.8316, 0.9994, 0.0505], ["Si", 0.6673, 0.1675, 0.0489], ["Si", 0.8321, 0.4994, 0.0491], ["Si", 0.0001, 0.832, 0.0506], ["Si", 0.9993, 0.3341, 0.0498], ["C", 0.1667, 0.5, 0.0623], ["C", 0.3333, 0.8333, 0.0623], ["C", 0.1667, 1.0, 0.0623], ["C", 0.3333, 0.3333, 0.0623], ["C", 0.5, 0.6667, 0.0623], ["C", 0.5, 0.1667, 0.0623], ["C", 0.6667, 0.5, 0.0623], ["C", 0.8333, 0.8333, 0.0623], ["C", 0.6667, 1.0, 0.0623], ["C", 0.8333, 0.3333, 0.0623], ["C", 0.0, 0.6667, 0.0623], ["C", 0.0, 0.1667, 0.0623], ["Si", 0.1667, 0.5, 0.0999], ["Si", 0.3333, 0.8333, 0.0999], ["Si", 0.1667, 1.0, 0.0999], ["Si", 0.3333, 0.3333, 0.0999], ["Si", 0.5, 0.6667, 0.0999], ["Si", 0.5, 0.1667, 0.0999], ["Si", 0.6667, 0.5, 0.0999], ["Si", 0.8333, 0.8333, 0.0999], ["Si", 0.6667, 1.0, 0.0999], ["Si", 0.8333, 0.3333, 0.0999], ["Si", 0.0, 0.6667, 0.0999], ["Si", 0.0, 0.1667, 0.0999], ["C", 0.1667, 0.6667, 0.1124], ["C", 0.3333, 0.0, 0.1124], ["C", 0.1667, 0.1667, 0.1124], ["C", 0.3333, 0.5, 0.1124], ["C", 0.5, 0.8333, 0.1124], ["C", 0.5, 0.3333, 0.1124], ["C", 0.6667, 0.6667, 0.1124], ["C", 0.8333, 0.0, 0.1124], ["C", 0.6667, 0.1667, 0.1124], ["C", 0.8333, 0.5, 0.1124], ["C", 0.0, 0.8333, 0.1124], ["C", 0.0, 0.3333, 0.1124], ["Si", 0.1667, 0.6667, 0.1499], ["Si", 0.3333, 0.0, 0.1499], ["Si", 0.1667, 0.1667, 0.1499], ["Si", 0.3333, 0.5, 0.1499], ["Si", 0.5, 0.8333, 0.1499], ["Si", 0.5, 0.3333, 0.1499], ["Si", 0.6667, 0.6667, 0.1499], ["Si", 0.8333, 0.0, 0.1499], ["Si", 0.6667, 0.1667, 0.1499], ["Si", 0.8333, 0.5, 0.1499], ["Si", 0.0, 0.8333, 0.1499], ["Si", 0.0, 0.3333, 0.1499], ["C", 1.0, 0.5, 0.1622], ["C", 0.1667, 0.8333, 0.1622], ["C", 0.0, 0.0, 0.1622], ["C", 0.1667, 0.3333, 0.1622], ["C", 0.3333, 0.6667, 0.1622], ["C", 0.3333, 0.1667, 0.1622], ["C", 0.5, 0.5, 0.1622], ["C", 0.6667, 0.8333, 0.1622], ["C", 0.5, 1.0, 0.1622], ["C", 0.6667, 0.3333, 0.1622], ["C", 0.8333, 0.6667, 0.1622], ["C", 0.8333, 0.1667, 0.1622], ["Si", 1.0, 0.5, 0.1998], ["Si", 0.1667, 0.8333, 0.1998], ["Si", 0.0, 0.0, 0.1998], ["Si", 0.1667, 0.3333, 0.1998], ["Si", 0.3333, 0.6667, 0.1998], ["Si", 0.3333, 0.1667, 0.1998], ["Si", 0.5, 0.5, 0.1998], ["Si", 0.6667, 0.8333, 0.1998], ["Si", 0.5, 1.0, 0.1998], ["Si", 0.6667, 0.3333, 0.1998], ["Si", 0.8333, 0.6667, 0.1998], ["Si", 0.8333, 0.1667, 0.1998], ["C", 0.1667, 0.6667, 0.2123], ["C", 0.3333, 0.0, 0.2123], ["C", 0.1667, 0.1667, 0.2123], ["C", 0.3333, 0.5, 0.2123], ["C", 0.5, 0.8333, 0.2123], ["C", 0.5, 0.3333, 0.2123], ["C", 0.6667, 0.6667, 0.2123], ["C", 0.8333, 0.0, 0.2123], ["C", 0.6667, 0.1667, 0.2123], ["C", 0.8333, 0.5, 0.2123], ["C", 0.0, 0.8333, 0.2123], ["C", 0.0, 0.3333, 0.2123], ["H", 0.1667, 0.6667, 0.2335], ["H", 0.3333, 0.0, 0.2335], ["H", 0.1667, 0.1667, 0.2335], ["H", 0.3333, 0.5, 0.2335], ["H", 0.5, 0.8333, 0.2335], ["H", 0.5, 0.3333, 0.2335], ["H", 0.6667, 0.6667, 0.2335], ["H", 0.8333, 0.0, 0.2335], ["H", 0.6667, 0.1667, 0.2335], ["H", 0.8333, 0.5, 0.2335], ["H", 0.0, 0.8333, 0.2335], ["H", 0.0, 0.3333, 0.2335], ["Y", 0.1579, 0.8495, 0.8307], ["Ca", 0.2389, 0.2498, 0.6573], ["O", 0.7296, 0.1724, 0.6327], ["O", 0.8834, 0.0634, 0.8608], ["O", 0.6721, 0.84, 0.9661], ["O", 0.3465, 0.932, 0.8557], ["O", 0.7202, 0.6894, 0.895], ["O", 0.3195, 0.6614, 0.578], ["Y", 0.9551, 0.5898, 0.7137], ["Y", 0.8114, 0.5745, 0.8786], ["O", 0.4862, 0.0422, 0.6721], ["Ca", 0.2443, 0.1905, 0.8048], ["O", 0.1209, 0.9245, 0.7912], ["Y", 0.4903, 0.674, 0.6062], ["O", 0.076, 0.3271, 0.9167], ["O", 0.3262, 0.4663, 0.6267], ["Ca", 0.573, 0.4872, 0.8162], ["O", 0.4599, 0.2416, 0.815], ["O", 0.3368, 0.4494, 0.8037], ["Y", 0.4521, 0.1886, 0.8558], ["O", 0.4932, 0.499, 0.9671], ["Y", 0.3068, 0.4727, 0.9408], ["Ca", 0.4757, 0.5386, 0.8829], ["Y", 0.468, 0.2351, 0.939], ["O", 0.1752, 0.7626, 0.9128], ["O", 0.2748, 0.8245, 0.6333], ["O", 0.4963, 0.0262, 0.9661], ["Ca", 0.2202, 0.431, 0.7662], ["O", 0.15, 0.8396, 0.5759], ["O", 0.1466, 0.7, 0.689], ["Ca", 0.8558, 0.3151, 0.9398], ["O", 0.8381, 0.6827, 0.9666], ["O", 0.2217, 0.1154, 0.854], ["O", 0.0855, 0.0482, 0.909], ["O", 0.6008, 0.4314, 0.8591], ["O", 0.6576, 0.4155, 0.6352], ["O", 0.0271, 0.1425, 0.6257], ["O", 0.1635, 0.323, 0.9697], ["Y", 0.0829, 0.1971, 0.8783], ["Y", 0.602, 0.9252, 0.67], ["Ca", 0.1329, 0.5387, 0.8956], ["O", 0.9643, 0.9658, 0.5766], ["O", 0.895, 0.4982, 0.9097], ["Y", 0.4746, 0.0238, 0.6193], ["O", 0.1755, 0.0586, 0.6986], ["Ca", 0.2269, 0.5746, 0.6618], ["O", 0.8055, 0.396, 0.6882], ["O", 0.3249, 0.65, 0.9677], ["O", 0.4444, 0.3594, 0.6867], ["O", 0.3868, 0.6638, 0.9101], ["Ca", 0.2332, 0.286, 0.7157], ["Y", 0.1921, 0.9468, 0.8916], ["O", 0.8546, 0.1797, 0.5783], ["Y", 0.1067, 0.3477, 0.6064], ["Ca", 0.3655, 0.8336, 0.9423], ["O", 0.3031, 0.8685, 0.7441], ["Ca", 0.203, 0.0037, 0.7451], ["O", 0.5681, 0.8815, 0.6277], ["Y", 0.7978, 0.0091, 0.6086], ["O", 0.2077, 0.3311, 0.5733], ["O", 0.5123, 0.7205, 0.8516], ["Ca", 0.893, 0.8389, 0.7792], ["O", 0.0039, 0.7685, 0.8625], ["O", 0.503, 0.9999, 0.5779], ["Ca", 0.7978, 0.7114, 0.5855], ["O", 0.77, 0.7122, 0.8115], ["Y", 0.5297, 0.5754, 0.701], ["O", 0.6658, 0.8344, 0.576], ["Y", 0.3082, 0.5875, 0.831], ["O", 0.4532, 0.7112, 0.6841], ["O", 0.3786, 0.5258, 0.7324], ["O", 0.8551, 0.158, 0.9672], ["Y", 0.1324, 0.6765, 0.6035], ["O", 0.5318, 0.5333, 0.5765], ["Ca", 0.6605, 0.6745, 0.9402], ["O", 0.9972, 0.5002, 0.967], ["O", 0.0791, 0.5459, 0.7422], ["O", 0.4297, 0.0945, 0.903], ["O", 0.4273, 0.3909, 0.9175], ["O", 0.0126, 0.8599, 0.6585], ["Y", 0.0004, 0.6682, 0.9428], ["O", 0.6697, 0.3343, 0.9645], ["Ca", 0.1394, 0.7259, 0.7722], ["Y", 0.2347, 0.9188, 0.6711], ["O", 0.2101, 0.4422, 0.8632], ["O", 0.2984, 0.1543, 0.9673], ["O", 0.3496, 0.137, 0.6351], ["O", 0.7219, 0.7491, 0.6229], ["O", 0.9643, 0.7945, 0.7353], ["Ca", 0.1452, 0.0168, 0.6057], ["O", 0.3284, 0.1552, 0.5773], ["O", 0.1429, 0.3579, 0.6813], ["O", 0.001, 0.4815, 0.5765], ["O", 0.7599, 0.6751, 0.6902], ["O", 0.1814, 0.2079, 0.7579], ["Ca", 0.4736, 0.8586, 0.8801], ["O", 0.6618, 0.346, 0.5774], ["O", 0.1823, 0.6759, 0.8128], ["O", 0.1704, 0.8265, 0.9677], ["O", 0.035, 0.4691, 0.6312], ["Ca", 0.3028, 0.6978, 0.7217], ["Y", 0.9365, 0.9074, 0.6962], ["Ca", 0.9122, 0.2635, 0.6699], ["O", 0.9127, 0.6325, 0.6108], ["Ca", 0.0326, 0.1289, 0.9453], ["O", 0.8189, 0.0213, 0.6852], ["Y", 0.587, 0.2831, 0.671], ["Ca", 0.7761, 0.8338, 0.8526], ["Y", 0.8125, 0.3817, 0.6098], ["Y", 0.8161, 0.6552, 0.6478], ["Ca", 0.4647, 0.3409, 0.6042]]}, "definitions": "The barrier for holes is the channel's valence edge less the insulator's, and that for electrons is the insulator's conduction edge less the channel's. By our own rule, the glass's valence edge passes over one filled level for every 20 anions, which in oxides usually puts it 0.2 to 0.7 eV under the highest, and with nitrogen can put it further. Its conduction edge passes over up to as many empty levels that are spread over fewer than ten atoms.", "run_times": ["r²SCAN and HSE06 on the channel's crystal (8 atoms): 8 s on 16 vCPUs (Intel Xeon).", "melt, quench and vibrations of the glass with PET-MAD, 6 runs (108 atoms): 1,524 to 2,472 s each on 4 vCPUs (AMD EPYC).", "r²SCAN relaxation of the glass in the DFT code, 6 runs (108 atoms): 68 to 1,044 s each on 16 vCPUs (AMD EPYC, Intel Xeon).", "levels of the glass in the DFT code, once with HSE06 and twice with dielectric-dependent PBE0, 6 runs (108 atoms): 237 to 652 s each on 16 vCPUs (AMD EPYC, Intel Xeon).", "melt and quench of the insulator on the channel with PET-MAD, 10 runs (279 atoms): 643 to 1,444 s each on 16 vCPUs (AMD EPYC, Intel Xeon).", "r²SCAN relaxation of the stack in the DFT code, 10 runs (375 atoms): 232 to 498 s each on 16 vCPUs (AMD EPYC, Intel Xeon)."]}